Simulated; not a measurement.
{"formula": "GaBO3", "space_group": "R-3c", "property": "relaxed structure and ground state", "method": {"name": "vdW-DF-cx", "program": "VASP 6.6.1", "in_general": "The crystal is relaxed with density functional theory in VASP, a plane-wave PAW code, using vdW-DF-cx, a nonlocal van der Waals functional, with spin. DFT starts from a learned potential's guess (PET-MAD or PET-OMat) where that lies near the starting structure, and from the starting structure too where the guess goes far. A few collinear magnetic orders are tried wherever a moment survives, and the relaxation keeps the starting symmetry unless such an order lowers it. All this is at 0 K, for perfectly ordered crystals, without zero-point energy, spin–orbit coupling or a Hubbard U. VASP gives the energies, forces and stresses, and our own optimiser moves the atoms and the cell, with the stress corrected for the finite cutoff."}, "structure": {"cell": {"a": 4.601, "c": 14.194}, "sites": [["Ga", "6b", 0, 0, 0], ["B", "6a", 0, 0, 0.25], ["O", "18e", 0.301, 0, 0.25]], "relaxed_in": "vdW-DF-cx", "starting_structure": "a measured one from the Crystallography Open Database", "before_relaxation": {"space_group": "R-3c", "cell": {"a": 4.566, "c": 14.176}, "sites": [["Ga", "6b", 0, 0, 0], ["B", "6a", 0, 0, 0.25], ["O", "18e", 0.302, 0, 0.25]]}}, "values": {"volume_Å3_per_atom": 8.67, "density_g_per_cm3": 4.92, "formation_energy_eV_per_atom": -2.224, "band_gap_eV": 4.15, "least_direct_gap_eV": 4.15, "magnetic_order": "none"}, "measured": ["Measured at 100 K: a = 4.566 Å and c = 14.176 Å (Wang et al., Crystals, 2015; COD 1520321). The relaxed volume is 1.7% larger. In the measured cell, the relaxed fractional coordinates put every atom within 0.01 Å of its measured place."], "notes_on_the_results": {"notes": ["Relaxed GaBO₃: space group R-3c, 10 atoms in the primitive cell, 8.67 Å³ per atom, 4.92 g/cm³", "Neighbours: Ga has 6 O at 2.00 Å [GaO₆ octahedron]. B has 3 O at 1.39 Å. O has 1 B at 1.39 Å and 2 Ga at 2.00 Å. The shortest Ga–Ga distance is 3.56 Å.", "Formation energy: −2.224 eV per atom, from α-Ga (space group Cmce), α-rhombohedral B (space group R-3m) and O₂ molecules.", "Magnetism: no moments survive from a start with parallel spins.", "Band gap (vdW-DF-cx): 4.15 eV, direct, at Γ."]}, "run_times": {"this_calculation": ["VASP, vdW-DF-cx single point, 2 runs (10 atoms): 28 s (245 k-points) and 34 s (4×4×4 k-mesh, spin-polarised, light settings) on 16 vCPUs (Intel Xeon).", "The learned potential PET-OMat, finite-difference Hessian to precondition DFT's relaxation (10 atoms): 8 s on 4 vCPUs (Intel Xeon).", "VASP, vdW-DF-cx relaxation (10 atoms, 4×4×4 k-mesh, 3 steps): 74 s on 16 vCPUs (Intel Xeon).", "VASP, vdW-DF-cx single point with band energies (10 atoms, 100 k-points, bands at 104 k-points): 48 s on 16 vCPUs (Intel Xeon).", "Together these used 50 vCPU-minutes."]}}